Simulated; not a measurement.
{"step": "Si2H6* → SiH3SiH2* + H*", "covered_by": "(CH3)3CN*, 5 in the cell, or 2.9 a nm²", "face": "Mo(110)", "about": "Part of a network of reactions for the thermal atomic layer deposition of Mo on itself. The slab was cut from the crystal at rev-vdW-DF2's lattice (a = 3.149 Å), and is 6.7 Å thick, with its lowest 50% of atoms held. In rev-vdW-DF2's tests of this slab with Cl, CO and an adatom, a finer k-mesh than the energies' moved an energy of adsorption by up to 0.03 eV (1.5%), a wider cell (where the site was the same) by 0.02 eV (0.8%), and more held layers by 0.02 eV (0.9%), where the percentages are of those energies' mean size. ", "method": "Plane-wave PAW DFT in our DFT code. rev-vdW-DF2 made the structures and vibrations, from starts that learned potentials proposed, and r²SCAN+rVV10, optB88-vdW and RPBE are single points on those structures. optB88-vdW is close kin to rev-vdW-DF2, so their agreement shows little. RPBE has no dispersion, so it binds large fragments too weakly, to the slab and to each other. A star marks what is adsorbed. Energies are electronic, with no zero-point energy unless they say so. PET-MAD ran with D3 dispersion. The slab is Mo100, with its lowest 50 atoms held, in a cell of 1.75 nm² by 27.5 Å, with a dipole correction. Its k-mesh is 2×2 shifted for structures and 3×3 for energies, which are extrapolated from a Gaussian smearing of 0.2 eV. Each energy had a search for lower electronic states. rev-vdW-DF2's also tested for a magnet, and the other methods have spin only where it found one. In a bond or a structure the slab's atoms are marked (s) and the layer's (l), and z is from the slab's highest atom under the layer alone. Atoms count as bonded within 1.22 times the sum of their covalent radii plus 0.1 Å, and hollows of different stacking aren't told apart. Wavenumbers are with the slab held still, so by the reduced mass the stretch of a bond to one of its atoms is too low, by up to about half where that atom is much the lighter. The layer is held still too, so the stretch of a heavy atom's bond to one of its light atoms can be several times too low. The layer's copies are spectators, and whatever the equation names is added to them. Every structure has that same count, which stay whole on the slab but are arranged anew, and its energy is taken against the layer alone, as its own search arranged it, which needn't be the lowest way. What is added can squeeze the spectators into the rest of a small cell, which can cost more than on a wide face at this coverage. Only a metal atom that is added, bare or in a complex, may bond to spectators, and not if one of its ligands is their like. Any other bond to one counts as another species, and so as another step. Whether such a layer would form, or last at a process's temperature, isn't tested here. Each reactant and product is at its lowest found, in a cell of its own with the whole layer. But Si2H6* was sought by landing the free molecule, so a lower form may lie behind a barrier. A path may pass through such a form, and the values still count from the given one.", "the_layer_alone_in_rev-vdW-DF2": {"copies_by_their_bonds": {"N to 3 Mo": 5}}, "search": "The learned potential PET-MAD began 18 scans and 40 guesses with the bonds half made, tried tops in 80 further arrangements of the spectators, and refined the lowest. DFT tried 2 of its lowest paths, and a lower one may exist. Moves between sites, of the spectators too, are taken to be faster than the step.", "known_errors": ["Against 15 barriers of small molecules on Ru, Rh, Ir and NiAl, derived from measurements (three are those of functionals that match molecular beams, one of them RPBE), the mean absolute error was 0.41 eV (46% of the mean size) in rev-vdW-DF2, 0.50 (55%) in r²SCAN+rVV10, 0.35 (39%) in optB88-vdW and 0.16 (18%) in RPBE. On average rev-vdW-DF2 put the 7 from the gas 0.56 eV (77%) too low, the 5 splittings on the surface 0.29 eV (31%) too low and the 3 recombinations 0.28 eV (22%) too high. In rev-vdW-DF2, 29 differences between them of over 0.2 eV (0.87 on average) were 58% off, and 86% had the right sign. So rev-vdW-DF2 missed our pass mark (0.2 eV and 25%, with differences under 50% off and 85% right in sign). RPBE met it. Trends between faces are barely tested. No measured case had a halogen, a precursor or a large ligand, or was on Mo or a silicide.", "That check is of clean faces. Among spectators only two values were checked, water's binding among O on Ru and CO's barrier to burning among O on Rh (with 0.44 of a layer, against the measured 0.5), and the mean absolute error was 0.18 eV (20% of the mean size) in rev-vdW-DF2, 0.33 (37%) in r²SCAN+rVV10, 0.18 (21%) in optB88-vdW and 0.27 (30%) in RPBE. These are too few for a pass.", "A lower arrangement may exist. A fragment that is no step's reactant has seldom had such a start.", "Of 161 random states and tops on covered faces, a search twice as long from another seed found one lower by over 0.1 eV for 29 (18%), by 1.12 eV at most, and only a higher one for 25. It found one for 1 of the 2 that had none.", "In 14 random cases with no spin in the narrower cells, VASP's r²SCAN+rVV10 gave the saddles' heights over their two ends within 0.008 eV of this program's on average (1.0% of their mean size), and 0.04 eV at worst."], "outcome": "The top is a saddle that was converged on DFT's forces, with a negative curvature along its mode. DFT relaxations from its two sides gave the structures before and after it. Those could stop at 0.05 eV/Å, so either may be a shelf and no true minimum. The saddle's mode hardly changes the reacting Si–H distance, so it's mainly another motion, such as a turn, a slide or an approach to the slab.", "top_above_the_reactants_eV": {"covered": {"rev-vdW-DF2": 0.27, "r²SCAN+rVV10": 0.23, "optB88-vdW": 0.28, "RPBE": 0.74, "range": "0.51 eV, 134% of their mean size (0.05 eV without RPBE)"}}, "top_above_the_free_molecule_eV": {"covered": {"rev-vdW-DF2": -0.05, "r²SCAN+rVV10": -0.07, "optB88-vdW": -0.18, "RPBE": 0.99, "range": "1.17 eV, 363% of their mean size (0.13 eV without RPBE)", "signs": "differ, but only by RPBE's"}}, "top_above_the_products_eV": {"covered": {"rev-vdW-DF2": 2.97, "r²SCAN+rVV10": 3.33, "optB88-vdW": 2.72, "RPBE": 2.55, "range": "0.78 eV, 27% of their mean size (0.61 eV without RPBE)"}}, "reaction_energy_eV": {"covered": {"rev-vdW-DF2": -2.71, "r²SCAN+rVV10": -3.1, "optB88-vdW": -2.44, "RPBE": -1.8, "range": "1.30 eV, 52% of their mean size (0.66 eV without RPBE)", "signs": "agree"}}, "rates": {"about": "By transition-state theory, at kT/h over the highest in free energy of the top and the two sides, with no tunnelling, diffusion or count of equivalent paths. Where two fragments meet, a constant is per site, and is to be multiplied by both coverages. The adsorbate's atoms vibrate harmonically on a rigid slab, with imaginary modes and those under 50 cm⁻¹ raised to that, which understates the entropy of what is loosely bound. They leave out the layer's own vibrations and the entropy of its arrangements.", "°C": [200, 300, 400], "forward": {"rev-vdW-DF2_zero_point_change_to_the_top_eV": 0.0, "rev-vdW-DF2_prefactor_over_the_top_at_300_°C_per_s": "4.5e+11", "log10_rate_constant_per_s": {"rev-vdW-DF2": [8.7, 9.2, 9.6], "r²SCAN+rVV10": [9.2, 9.6, 9.9], "optB88-vdW": [8.7, 9.2, 9.5], "RPBE": [3.7, 5.1, 6.0], "range": [5.5, 4.5, 3.9], "range_without_RPBE": [0.5, 0.4, 0.4]}}, "backward": {"rev-vdW-DF2_zero_point_change_to_the_top_eV": 0.08, "rev-vdW-DF2_prefactor_over_the_top_at_300_°C_per_s": "3.8e+13", "log10_rate_constant_per_s": {"rev-vdW-DF2": [-19.0, -13.3, -9.3], "r²SCAN+rVV10": [-22.8, -16.4, -11.9], "optB88-vdW": [-16.3, -11.0, -7.3], "RPBE": [-14.5, -9.5, -6.1], "range": [8.3, 6.9, 5.8], "range_without_RPBE": [6.5, 5.4, 4.6]}}, "from_the_gas": {"about": "Of an ideal gas that is trapped at every collision, and then either leaves or takes this step, on 15 sites a nm². It assumes a free way to where the path begins, which may be a ready hole in the layer, so the real chance may be orders of magnitude lower.", "collisions_per_site_and_s_at_10_Pa": [10000.0, 9300.0, 8600.0], "log10_chance_per_collision_if_the_way_in_is_free": {"rev-vdW-DF2": [-3.7, -3.6, -3.5], "r²SCAN+rVV10": [-3.5, -3.4, -3.3], "optB88-vdW": [-2.3, -2.5, -2.5], "RPBE": [-14.8, -12.7, -11.3], "range": [12.5, 10.2, 8.8], "range_without_RPBE": [1.4, 1.1, 1.0]}}}, "in_rev-vdW-DF2": {"apart": {"Si2H6*": "it lies clear of the slab", "H*": "H to 3 Mo", "SiH3SiH2*": "Si to 3 Mo; H to 1 Mo (×2)"}, "along_the_path": {"before": {"eV_against_the_top_on_the_structures_mesh": -0.26, "parting_Si1–H4_Å": 1.5, "bonded": "it lies clear of the slab"}, "top": {"eV_against_the_top_on_the_structures_mesh": 0.0, "parting_Si1–H4_Å": 1.49, "bonded": "no bond to the slab"}, "after": {"eV_against_the_top_on_the_structures_mesh": -2.65, "parting_Si1–H4_Å": 3.16, "bonded": "Si to 3 Mo; H to 1 Mo (×2); H to 3 Mo"}}, "at_the_top": {"bonds_to_the_slab_Å": "none, and the nearest contact is 2.62 Å", "own_bonds_Å": {"Si1–H2": 1.48, "Si1–H3": 1.51, "Si1–H4": 1.49, "Si1–Si5": 2.36, "Si5–H6": 1.5, "Si5–H7": 1.5, "Si5–H8": 1.49}, "bader_charge_e": -0.04, "bader_charges_e": {"Si1": 1.97, "H2": -0.65, "H3": -0.65, "H4": -0.65, "Si5": 1.9, "H6": -0.65, "H7": -0.65, "H8": -0.65}, "work_function_eV": {"the_layer_alone": 3.5, "with_it": 3.59}, "wavenumbers_cm-1": "43i 52 61 79 113 159 359 396 415 423 576 584 756 864 875 917 919 942 1997 2136 2145 2156 2200 2245", "to_the_nearest_spectators_Å": ["H4–H(l) 2.03", "H2–H(l) 2.08", "H8–H(l) 2.52"], "structure_Å": "Si1 0.00 0.00 3.61; H2 0.84 1.20 3.40; H3 -1.03 -0.05 2.50; H4 0.89 -1.19 3.52; Si5 -1.01 0.08 5.74; H6 -0.49 1.25 6.52; H7 -0.71 -1.16 6.52; H8 -2.49 0.22 5.65; H(l) 2.80 -1.53 2.91; H(l) 1.63 3.08 2.95; H(l) -4.57 -0.31 4.33"}}, "notes": ["Some of the clean face's values are from a cell of another width.", "In RPBE the reactant lies above the free molecule at this structure, so barriers and rates from that state mean little there."], "doubts": ["Some of these results are doubtful; see the notes after them."], "notes_on_the_results": {"doubts": ["On PET-MAD 34 of 56 starts of Si2H6* broke up, so it may split where it reaches the slab, as most of those starts put it in a ready hole in the layer. Its state is only the lowest that stayed whole.", "In rev-vdW-DF2 2 of 4 starts of SiH3SiH2* didn't stay as they were. The lowest of those became SiH2SiH* + 2 H*, 0.09 eV below the given state, which may be short-lived."]}, "run_times": ["a search for a fragment's layers with the learned potential PET-MAD (226 atoms): 4,236 s on 16 vCPUs (AMD EPYC).", "anneals by molecular dynamics, and relaxations with a learned potential, and not DFT (170 atoms): 142 s on one shared H100.", "relaxations with a learned potential, and not DFT (170 atoms): 2 s on one shared H100.", "rev-vdW-DF2 relaxation of a slab in our DFT code, 4 runs (170 atoms): 277 to 563 s each on 16 vCPUs (AMD EPYC).", "a run of our DFT code that needed more memory, 3 runs (170 to 178 atoms): 297 to 1,151 s each on 16 vCPUs (AMD EPYC, Intel Xeon).", "rev-vdW-DF2 single point on a slab in our DFT code, with a search for lower electronic states, 3 runs (170 to 178 atoms): 303 to 958 s each on 32 vCPUs (AMD EPYC, Intel Xeon).", "a search for a fragment's poses with the learned potential PET-MAD (108 atoms): 342 s on 16 vCPUs (Intel Xeon).", "a search for a fragment's poses among spectators with the learned potential PET-MAD (178 atoms): 1,016 s on 16 vCPUs (AMD EPYC).", "a search for a step's saddles with the learned potential PET-MAD (178 atoms): 2,661 s on 16 vCPUs (Intel Xeon).", "rev-vdW-DF2 search for a saddle and its ends in our DFT code, with the learned potential PET-MAD choosing the steps (178 atoms): 1,811 s on 16 vCPUs (AMD EPYC).", "r²SCAN+rVV10 single point on a slab in our DFT code, with a search for lower electronic states, 2 runs (170 to 178 atoms): 366 to 435 s each on 16 vCPUs (AMD EPYC).", "optB88-vdW single point on a slab in our DFT code, with a search for lower electronic states, 2 runs (170 to 178 atoms): 134 to 202 s each on 16 vCPUs (AMD EPYC).", "RPBE single point on a slab in our DFT code, with a search for lower electronic states, 2 runs (170 to 178 atoms): 99 to 136 s each on 16 vCPUs (AMD EPYC).", "rev-vdW-DF2 single point on a slab in our DFT code, with a search for lower electronic states (170 atoms): 106 s on 16 vCPUs (AMD EPYC).", "rev-vdW-DF2 force constants of an adsorbate by finite differences in our DFT code, 2 runs (178 atoms): 1,074 to 4,068 s each on 16 vCPUs (AMD EPYC, Intel Xeon)."]}